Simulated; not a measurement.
{"formula": "VF4", "space_group": "I4/mmm", "property": "refractive index and optical absorption", "method": {"name": "r²SCAN+U+rVV10 by independent particles, moved to HSE06's gap, without excitons, local fields, phonons or spin–orbit coupling", "program": "dft", "known_error": "We have no test on magnets, and in our tests on 54 other crystals with direct gaps over 1.2 eV, it missed the refractive index measured below the gap by 3% on average."}, "notes": ["In a magnet one shift for all transitions is crude, and those within an ion's own shell, which colour many such crystals, are missing. Local fields would lower the index and the absorption most for light polarised perpendicular to its layers. In our tests on four layered semiconductors, that index less the one within the layers was 0.2 to 0.6 too high, so a large birefringence may be half the real one, and a small one many times too small or of the wrong sign.", "The onsets share the error of HSE06's gap. In our tests on 44 magnetic insulators of 3d metals, HSE06 missed the measured gap, mostly an edge of absorption, by 0.7 eV on average, and was usually too wide.", "The remaining notes are on the crystal's structure and ground state.", "In our tests on five chlorides and bromides, the gap in r²SCAN with a U was up to 1.5 eV too narrow. We have tested no fluoride, whose gap may be several eV too narrow.", "r²SCAN+U+rVV10 can choose the wrong magnetic order, or give one to a crystal that really has none.", "A U can give moments to a compound with one d electron that really has none, as it does the metal SrVO₃, and VO₂, whose ions really pair."], "values": {"refractive_index_at_long_wavelengths": 1.71, "electronic_permittivity": 2.91, "refractive_index_at_589_nm": 1.74, "refractive_index_at_589_nm_by_polarisation": {"across c": 1.62, "along c": 1.94}, "birefringence_at_long_wavelengths": 0.302, "birefringence_at_589_nm": 0.324, "abbe_number": 34, "onset_of_direct_absorption_at_1_per_μm_eV": 5.6, "onset_above_band_gap_eV": 1.75, "onset_of_direct_absorption_at_10_per_μm_eV": 5.64, "direct_absorption_at_589_nm_per_μm": 0, "efficiency_of_an_ideal_solar_cell_0.5_μm_thick_by_direct_absorption_percent": 0.0}, "structure": {"cell": {"a": 3.835, "c": 7.966}, "sites": [["V", "2a", 0, 0, 0], ["F", "4c", 0, 0.5, 0], ["F", "4e", 0, 0, 0.2174]], "relaxed_in": "r²SCAN+U+rVV10 (U = 1 eV on V)", "starting_structure": "a calculated one from the Open Quantum Materials Database"}, "ground_state": {"method": "r²SCAN+U+rVV10", "program": "dft", "energy_above_hull_meV_per_atom": 0, "magnetic_order": "antiferromagnetic"}, "notes_on_the_results": {"notes": ["Every transition is moved up by 1.91 eV, which makes the least direct gap 3.87 eV, as in HSE06. The band gap in HSE06 is 3.85 eV, and without phonons nothing is absorbed between the two.", "The transition across r²SCAN+U+rVV10's least direct gap is forbidden or nearly so: its Kane energy 2|p|²/m is under 0.01 eV. No transition at that point up to 3.0 eV higher has a mean Kane energy of 1 eV.", "Direct absorption that is under 1 per μm, but can still matter in a thick piece, begins at the least direct gap of 3.87 eV.", "Some polarisation reaches 1 per μm at 5.37 eV, and at 6.07 eV all of them do, a spread of 0.70 eV. By axis, it is first reached at 5.37 eV across c and 6.07 eV along c. In between, the strongest absorption falls back to 0.39 per μm, at 5.56 eV.", "Up to 11 eV, the mean ε₂, smoothed by 0.1 eV, has peaks of 1.6 at 5.7 eV, 5.0 at 6.6 eV, 2.4 at 8.4 eV and 4.5 at 10.4 eV."]}, "run_times": {"this_property": ["HSE06 single point with band energies (10 atoms, 64 k-points, bands at 2 k-points, spin-polarised): 16 s on 16 vCPUs (AMD EPYC).", "r²SCAN+U+rVV10 single point with independent-particle optics (10 atoms, 300 k-points, 150-point k-mesh for the optics, 79 bands, k·p interpolation between the k-points, spin-polarised): 63 s on 16 vCPUs (AMD EPYC).", "r²SCAN+U+rVV10 single point with independent-particle optics (10 atoms, 300 k-points, 1 k-point for the optics, 25 empty bands, spin-polarised): 17 s on 16 vCPUs (AMD EPYC).", "Together these used 26 vCPU-minutes."]}}